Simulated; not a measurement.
{"series": "Core levels of the products of the adsorption of N on hydroxylated Al₂O₃", "what_changes": "its form and face", "about": "These values are gathered from the members' own records, and the series may have further members that aren't given here. A pair of members is compared in the methods that have both. The methods disagree on it if two put it in opposite orders, each by more than any stated margin, and it's otherwise too close to tell if one is within that margin. Signs are counted likewise. A percentage is null where the mean size is within the margin. Agreement between methods doesn't show that they're right.", "quantities": [{"quantity": "N 1s binding energy from the clean face's vacuum level, in eV", "methods_and_checks": ["Plane-wave PAW DFT in VASP 6.6.1, as the difference of total energies with and without a core hole, corrected on a surface for the hole's periodic images. Each functional takes the same structure, which r²SCAN+rVV10 in our DFT code relaxed, mostly from a learned potential's proposal. Each element's binding energies are tied to one measured line, so the functionals' agreement on their size shows little, and it's their changes between members that test them. The runs have a frozen core, and on our test molecules r²SCAN's 2p shifts of Al, Si, P and S were on average 6 to 7% larger than all-electron PySCF's, by up to 0.6 eV, and some metals' were off by as large a share or more. A small shift whose initial- and final-state parts nearly cancel can be off by a larger one. A member with unlike atoms of an element gives the sort that its note names. Unless the quantity names an element, that atom can be of another element from one member to the next, as the one that binds comes first. Outside metals each face has its own zero, its vacuum level, so a change of binding energy between faces includes that of their potentials, and spectra wouldn't show it as it stands. Members can differ in their site and coverage, and their own records have the known errors."], "members": [{"member": "hydroxylated α-Al₂O₃(0001), with 15.3 bridging OH per nm²", "note": "1s of N in NH, bonded to H, and to O of the surface; its own record has a doubt; its sort is unchecked against measurements. Its energy was slow to settle, probably as electrons drifted into a level that the hole pulls down, so every functional's value may include some or all of that transfer.", "r²SCAN": 403.72, "HSE06": 403.95, "PBEsol": 403.54}, {"member": "amorphous Al₂O₃ with 7.2 OH per nm²", "note": "1s of N in NH, bonded to H, and to O of the surface; its own record has a doubt; its sort is unchecked against measurements. Its energy was slow to settle, probably as electrons drifted into a level that the hole pulls down, so every functional's value may include some or all of that transfer.", "HSE06": 405.44, "PBEsol": 405.15}]}, {"quantity": "shift from the substrate's own line, of a surface atom that the species has changed, in eV", "methods_and_checks": ["Plane-wave PAW DFT in VASP 6.6.1, as the difference of total energies with and without a core hole, corrected on a surface for the hole's periodic images. Each functional takes the same structure, which r²SCAN+rVV10 in our DFT code relaxed, mostly from a learned potential's proposal. Each element's binding energies are tied to one measured line, so the functionals' agreement on their size shows little, and it's their changes between members that test them. The runs have a frozen core, and on our test molecules r²SCAN's 2p shifts of Al, Si, P and S were on average 6 to 7% larger than all-electron PySCF's, by up to 0.6 eV, and some metals' were off by as large a share or more. A small shift whose initial- and final-state parts nearly cancel can be off by a larger one. A member with unlike atoms of an element gives the sort that its note names. Unless the quantity names an element, that atom can be of another element from one member to the next, as the one that binds comes first. Outside metals each face has its own zero, its vacuum level, so a change of binding energy between faces includes that of their potentials, and spectra wouldn't show it as it stands. Members can differ in their site and coverage, and their own records have the known errors."], "members": [{"member": "hydroxylated α-Al₂O₃(0001), with 15.3 bridging OH per nm²", "note": "1s of surface O bonded to 2 Al, and to N of the species; its sort is unchecked against measurements", "r²SCAN": 2.36, "HSE06": 2.4, "PBEsol": 2.37}, {"member": "amorphous Al₂O₃ with 7.2 OH per nm²", "note": "1s of surface O bonded to Al, and to N of the species; its sort is unchecked against measurements", "r²SCAN": 1.66, "HSE06": 1.71, "PBEsol": 1.84}], "agreement": {"margin": 0.1, "all methods": {"on_each_member's_sign": {"agree": 2, "disagree": 0}, "on_each_pair's_order": {"agree": 1, "disagree": 0}}, "HSE06 against r²SCAN": {"on_each_member's_sign": {"agree": 2, "disagree": 0}, "on_each_pair's_order": {"agree": 1, "disagree": 0}, "mean_difference": 0.045, "mean_absolute_difference_as_percent_of_the_mean_size": 2.2, "mean_absolute_difference_in_changes_between_members_as_percent_of_their_mean_size": 1.4}, "PBEsol against r²SCAN": {"on_each_member's_sign": {"agree": 2, "disagree": 0}, "on_each_pair's_order": {"agree": 1, "disagree": 0}, "mean_difference": 0.095, "mean_absolute_difference_as_percent_of_the_mean_size": 4.7, "mean_absolute_difference_in_changes_between_members_as_percent_of_their_mean_size": 24.3}}}]}